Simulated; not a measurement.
{"formula": "CuWO4", "space_group": "P-1", "property": "surface energy and band edges", "of": {"face": "(0 1 -1)", "termination": "O, with Cu at 0.38 Å beneath it as cut"}, "method": {"name": "r²SCAN on a slab, with HSE06 for the band edges that are marked so", "program": "dft", "known_error": "Magnets with a gap are untested, and on ten faces of other crystals ionisation energies were on average 0.8 eV too low in r²SCAN and 0.4 eV off in HSE06, and up to 1.7 and 1.1 too low."}, "notes": ["The slab was started in the crystal's magnetic order, and no other was tried at the face.", "The band edges are the crystal's own, and leave out the face's states in the gap.", "The moments are sizes, for each element's outermost atoms, however deep those lie. Each is within a sphere whose radius is about 0.4 of its atom's shortest bond, so a change in that bond at the face changes the value by that alone.", "The cut breaks 12.8 Cu–O (1.94 to 2.37 Å) bonds per nm², for the two new faces together.", "The slab's atoms weren't shaken in DFT, so any distortion that orders the orbitals at the face may have been missed. In our tests with a U on six faces whose ions have a choice of orbitals, shaking lowered two surface energies, by 12 and 23%.", "The slab is bare and stoichiometric. A learned potential (PET-OMat) chose its cut and starting positions, from which r²SCAN relaxed it, with its middle held. A reconstruction may have been missed.", "The values leave out spin–orbit coupling.", "The remaining notes are on the crystal's structure and ground state.", "A crystal with this formula and space group has been made, but this one began from another, predicted structure, and needn't have the same arrangement of atoms.", "r²SCAN can choose the wrong magnetic order, or give one to a crystal that really has none."], "caution": "The crystal's structure or ground state is in some doubt; see the notes after the results.", "structure": {"cell": {"a": 5.166, "b": 5.401, "c": 5.785, "alpha": 113.82, "beta": 91.98, "gamma": 97.29}, "sites": [["Cu", "2i", 0.2365, 0.0452, 0.1507], ["W", "2i", 0.2403, 0.4574, 0.8057], ["O", "2i", 0.086, 0.7248, 0.2054], ["O", "2i", 0.1637, 0.774, 0.7983], ["O", "2i", 0.3282, 0.2667, 0.5035], ["O", "2i", 0.3986, 0.3105, 0.0307]], "relaxed_in": "r²SCAN", "starting_structure": "a calculated one from the Open Quantum Materials Database", "slab": {"atoms": 120, "thickness_A": 23.3, "surface_cell": {"a": 5.17, "b": 12.23, "gamma": 98.3}}}, "values": {"surface_energy_J_per_m2": 0.61, "ionisation_energy_eV": 6.56, "electron_affinity_eV": 5.08, "ionisation_energy_hse06_eV": 7.56, "electron_affinity_hse06_eV": 3.87, "gap_at_face_eV": 0.73, "empty_surface_states_below_conduction_bottom_eV": 0.75, "tensile_surface_stress_averaged_over_directions_N_per_m": 0.7, "outer_atoms_move_out_from_slab_middle_A": {"O": -0.04}, "moment_within_spheres_of_topmost_atoms_μB": {"Cu": 0.58}, "their_moment_within_spheres_in_the_crystal_μB": {"Cu": 0.66}}, "ground_state": {"method": "r²SCAN", "program": "dft", "energy_above_hull_meV_per_atom": 46, "magnetic_order": "antiferromagnetic"}, "notes_on_the_results": {"notes": ["The remaining notes are on the crystal's structure and ground state.", "Another structure of this formula, a measured one (COD 2101692) in space group P-1 too but with its atoms arranged differently, lies 41 meV per atom below the crystal.", "Without a U, the gap in r²SCAN of a compound with moments on an open d shell can be several times too narrow."]}, "run_times": {"this_property": ["The learned potential PET-OMat, first guess at the structure, which DFT may not use (24 atoms): 8 s on 4 vCPUs (AMD EPYC).", "The learned potential PET-OMat, screening and relaxations of candidate slabs, 4 runs: from 2.3 min (at most 96 atoms, 1 face) to 14 min (at most 96 atoms, 13 faces) on 16 vCPUs (AMD EPYC), summing to 27 min.", "r²SCAN relaxation in a fixed cell, 6 runs (spin-polarised, cell with vacuum): from 79 s (96 atoms, 6 k-points, 4 steps) to 2.7 min (120 atoms, 10 k-points, 4 steps) on 16 vCPUs (AMD EPYC), summing to 11 min.", "r²SCAN single point, 13 runs (spin-polarised): from 11 s (24 atoms, 60 k-points) to 3.7 min (120 atoms, 18 k-points, cell with vacuum) on 16 vCPUs (AMD EPYC), summing to 15 min.", "r²SCAN single point with band energies, 4 runs (spin-polarised): from 9 s (24 atoms, 32 k-points, bands at 1 k-point) to 5.5 min (120 atoms, 18 k-points, bands at 22 k-points, cell with vacuum) on 16 vCPUs (AMD EPYC), summing to 13 min.", "HSE06 single point with band energies (24 atoms, 32 k-points, bands at 4 k-points, spin-polarised): 53 s on 16 vCPUs (AMD EPYC).", "HSE06 single point, 3 runs (72 atoms, spin-polarised, cell with vacuum): from 5.9 min (6 k-points) to 12 min (8 k-points) on 16 vCPUs (AMD EPYC), summing to 29 min.", "Together these used 26 vCPU-hours.", "These runs were for 3 cuts of its faces together."]}}